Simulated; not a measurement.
{"step": "CH3CH(CH3)OH* → CH3CH(CH2)OH* + H*", "face": "W(110)", "about": "Part of a network of reactions for the thermal atomic layer deposition of W on itself. The slab was cut from the crystal at rev-vdW-DF2's lattice (a = 3.172 Å), and is 6.7 Å thick, with its lowest 50% of atoms held. In rev-vdW-DF2's tests of this slab with Cl, CO and an adatom, a finer k-mesh than the energies' moved an energy of adsorption by up to 0.04 eV (2.1%), a wider cell (where the site was the same) by 0.010 eV (0.5%), and more held layers by 0.02 eV (0.8%), where the percentages are of those energies' mean size.", "method": "Plane-wave PAW DFT in our DFT code. rev-vdW-DF2 made the structures and vibrations, from starts that learned potentials proposed, and r²SCAN+rVV10, optB88-vdW and RPBE are single points on those structures. optB88-vdW is close kin to rev-vdW-DF2, so their agreement shows little, and RPBE has no dispersion, so it binds large fragments too weakly. A star marks what is adsorbed. Each fragment is alone in its cell on a clean face, where a film that grows is crowded and rough. Energies are electronic, with no zero-point energy unless they say so. The slab is W64, with its lowest 32 atoms held, in a cell of 1.14 nm² by 25 Å, with a dipole correction. Its k-mesh is 3×3 for structures and 3×3 for energies, which are extrapolated from a Gaussian smearing of 0.2 eV. Each energy had a search for lower electronic states. rev-vdW-DF2's also tested for a magnet, and the other methods have spin only where it found one. Wavenumbers are with the slab held still, so by the reduced mass the stretch of a bond to one of its atoms is too low, by up to about half where that atom is much the lighter. Reactants and products are each at their lowest found, and apart, from runs that aren't among those timed here. Free molecules and solids were relaxed in rev-vdW-DF2 too, in cells and meshes of their own, and each method has one cutoff for them and the slab. Atoms count as bonded within 1.22 times the sum of their covalent radii plus 0.1 Å, and hollows of different stacking aren't told apart.", "search": "The learned potential PET-MAD began 18 scans and 40 guesses with the bonds half made, and refined the lowest, which it also tried at 24 other places. Another learned potential climbed from 32 copies of the lowest tops. DFT tried 4 of the lowest paths, and a lower one may exist. Moves between sites and conformers are taken to be faster than the step. One calculator jumped between all these structures, which is the likely cause of any warning on its trajectory's energy.", "known_errors": ["Against 15 barriers of small molecules on Ru, Rh, Ir and NiAl, derived from measurements (three are those of functionals that match molecular beams, one of them RPBE), the mean absolute error was 0.41 eV (46% of the mean size) in rev-vdW-DF2, 0.50 (55%) in r²SCAN+rVV10, 0.35 (39%) in optB88-vdW and 0.16 (18%) in RPBE. On average rev-vdW-DF2 put the 7 from the gas 0.56 eV (77%) too low, the 5 splittings on the surface 0.29 eV (31%) too low and the 3 recombinations 0.28 eV (22%) too high. In rev-vdW-DF2, 29 differences between them of over 0.2 eV (0.87 on average) were 58% off, and 86% had the right sign. So rev-vdW-DF2 missed our pass mark (0.2 eV and 25%, with differences under 50% off and 85% right in sign). RPBE met it. Trends between faces are barely tested. No measured case had a halogen, a precursor or a large ligand, or was on Mo or a silicide.", "A random 162 steps were searched again on PET-MAD alone, about three times as hard and from another seed. In rev-vdW-DF2 its top was over 0.1 eV lower (about 14% of a typical barrier) in 24, and that much higher in 11. Only 10 of the lower ones were converged saddles that lead to the products, and those were at most 0.5 eV lower.", "As a test of the program alone, VASP made r²SCAN+rVV10 single points on the same structures for 1099 steps of smaller fragments without spin. Its barriers differed from our DFT code's by a mean 0.004 eV (0.6% of their mean size), and by at most 0.03."], "outcome": "The top is a saddle that was converged on DFT's forces, with a negative curvature along its mode. DFT relaxations from its two sides gave the structures before and after it. Those could stop at 0.05 eV/Å, so either may be a shelf and no true minimum.", "top_above_the_reactants_eV": {"rev-vdW-DF2": 0.68, "r²SCAN+rVV10": 0.65, "optB88-vdW": 0.77, "RPBE": 0.9, "range": "0.25 eV, 33% of their mean size (0.12 eV without RPBE)"}, "top_above_the_free_molecule_eV": {"rev-vdW-DF2": -0.36, "r²SCAN+rVV10": -0.56, "optB88-vdW": -0.32, "RPBE": 0.65, "range": "1.21 eV, 256% of their mean size (0.24 eV without RPBE)", "signs": "differ, but only by RPBE's"}, "reaction_energy_eV": {"rev-vdW-DF2": -0.56, "r²SCAN+rVV10": -0.76, "optB88-vdW": -0.45, "RPBE": -0.25, "range": "0.51 eV, 101% of their mean size (0.31 eV without RPBE)", "signs": "agree"}, "rates": {"about": "By transition-state theory, at kT/h over the highest in free energy of the top and the two sides, with no tunnelling, diffusion or count of equivalent paths. Where two fragments meet, a constant is per site, and is to be multiplied by both coverages. The adsorbate's atoms vibrate harmonically on a rigid slab, with imaginary modes and those under 50 cm⁻¹ raised to that, which understates the entropy of what is loosely bound.", "°C": [200, 300, 400], "forward": {"rev-vdW-DF2_zero_point_change_to_the_top_eV": -0.15, "rev-vdW-DF2_prefactor_over_the_top_at_300_°C_per_s": "6.5e+11", "log10_rate_constant_per_s": {"rev-vdW-DF2": [6.2, 7.2, 7.9], "r²SCAN+rVV10": [6.4, 7.4, 8.1], "optB88-vdW": [5.2, 6.4, 7.2], "RPBE": [3.8, 5.2, 6.2], "range": [2.6, 2.2, 1.9], "range_without_RPBE": [1.2, 1.0, 0.9]}}, "backward": {"rev-vdW-DF2_zero_point_change_to_the_top_eV": 0.01, "rev-vdW-DF2_prefactor_over_the_top_at_300_°C_per_s": "1.1e+13", "log10_rate_constant_per_s": {"rev-vdW-DF2": [-0.3, 2.1, 3.7], "r²SCAN+rVV10": [-2.1, 0.6, 2.5], "optB88-vdW": [-0.1, 2.3, 3.9], "RPBE": [0.7, 2.9, 4.4], "range": [2.8, 2.3, 1.9], "range_without_RPBE": [2.0, 1.7, 1.4]}}, "from_the_gas": {"about": "Of an ideal gas that is trapped at every collision, and then either leaves or takes this step, on 15 sites a nm².", "collisions_per_site_and_s_at_10_Pa": [10000.0, 9500.0, 8700.0], "log10_chance_per_collision": {"rev-vdW-DF2": [-0.2, -0.7, -1.2], "r²SCAN+rVV10": [0.0, 0.0, -0.2], "optB88-vdW": [-0.5, -1.1, -1.5], "RPBE": [-10.7, -9.5, -8.7], "range": [10.7, 9.5, 8.5], "range_without_RPBE": [0.5, 1.1, 1.3]}}}, "in_rev-vdW-DF2": {"apart": {"CH3CH(CH3)OH*": "O to 1 W", "CH3CH(CH2)OH*": "C to 2 W; H to 1 W; O to 1 W", "H*": "H to 3 W"}, "along_the_path": {"before": {"eV_against_the_top_on_the_structures_mesh": -0.62, "parting_C7–H8_Å": 1.1, "bonded": "O to 1 W"}, "top": {"eV_against_the_top_on_the_structures_mesh": 0.0, "parting_C7–H8_Å": 1.46, "bonded": "C to 1 W; H to 1 W; O to 1 W"}, "after": {"eV_against_the_top_on_the_structures_mesh": -1.28, "parting_C7–H8_Å": 2.96, "bonded": "C to 2 W; H to 3 W; H to 1 W; O to 1 W"}}, "at_the_top": {"bonds_to_the_slab_Å": {"C7–W(s)": [2.45], "H8–W(s)": [1.83], "O11–W(s)": [2.24]}, "own_bonds_Å": {"C1–C5": 1.52, "C5–C7": 1.51, "C5–O11": 1.47}, "bader_charge_e": -0.34, "bader_charges_e": {"C1": 0.03, "C5": 0.42, "C7": -0.22, "O11": -1.09}, "work_function_eV": {"clean": 5.02, "with_it": 4.07}, "d_band_centre_of_the_bonded_atoms_when_clean_eV": 0.0, "largest_move_of_a_slab_atom_Å": 0.1, "wavenumbers_cm-1": "1086i 59 97 117 157 197 233 251 383 436 471 518 592 715 798 897 955 1017 1060 1108 1125 1217 1298 1336 1360 1376 1438 1441 1727 2781 2938 2941 2988 3009 3029 3512", "structure_Å": "C1 0.00 0.00 4.51; H2 0.96 0.44 4.81; H3 -0.79 0.54 5.05; H4 -0.02 -1.05 4.83; C5 -0.22 0.12 3.02; H6 -0.17 1.18 2.70; C7 -1.52 -0.49 2.53; H8 -1.96 0.48 1.52; H9 -1.49 -1.59 2.59; H10 -2.35 -0.16 3.17; O11 0.87 -0.59 2.33; H12 1.73 -0.17 2.57; W(s) -1.76 -0.65 0.09; W(s) 1.00 -0.66 0.09"}}, "notes": ["No barrier was sought between the gas and its adsorbed state."], "run_times": ["a search for a fragment's poses with the learned potential PET-MAD (76 atoms): 701 s on 16 vCPUs (Intel Xeon).", "a search for a step's saddles with the learned potential PET-MAD (76 atoms): 476 s on 16 vCPUs (Intel Xeon).", "rev-vdW-DF2 search for a saddle and its ends in our DFT code, with the learned potential PET-MAD choosing the steps, 2 runs (76 atoms): 926 to 2,712 s each on 16 vCPUs (AMD EPYC, Intel Xeon).", "rev-vdW-DF2 relaxation of a slab in our DFT code (64 atoms): 78 s on 16 vCPUs (Intel Xeon).", "rev-vdW-DF2 single point on a slab in our DFT code, with a search for lower electronic states, 3 runs (64 to 76 atoms): 122 to 322 s each on 16 vCPUs (AMD EPYC, Intel Xeon).", "r²SCAN+rVV10 single point on a slab in our DFT code, with a search for lower electronic states, 2 runs (64 to 76 atoms): 151 to 264 s each on 16 vCPUs (AMD EPYC, Intel Xeon).", "optB88-vdW single point on a slab in our DFT code, with a search for lower electronic states, 2 runs (64 to 76 atoms): 45 to 232 s each on 16 vCPUs (AMD EPYC, Intel Xeon).", "RPBE single point on a slab in our DFT code, with a search for lower electronic states, 2 runs (64 to 76 atoms): 29 to 102 s each on 16 vCPUs (AMD EPYC, Intel Xeon).", "searches for saddles and their ends with a learned potential, and not DFT (76 atoms): 12 s on one shared H100.", "rev-vdW-DF2 force constants of an adsorbate by finite differences in our DFT code, 2 runs (76 atoms): 1,080 to 1,651 s each on 16 vCPUs (AMD EPYC, Intel Xeon)."]}